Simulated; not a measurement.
{"formula": "Ga2AsP", "space_group": "P-4m2", "property": "piezoelectric response", "method": {"name": "r²SCAN, from the Berry phases and stresses of strained cells, the Born charges and the vibrations at Γ, at 0 K", "program": "dft", "known_error": "In our tests of r²SCAN on three crystals like wurtzite, d₃₃ was 2 to 20% from the measured one, and a soft crystal's coefficients, or those whose electrons' and atoms' parts largely cancel, can be much further off."}, "notes": ["The coefficients are the independent ones of one domain, in Voigt's notation, with x along a and y in the plane of a and b. e is for a held strain, and d for a free crystal.", "The remaining notes are on the crystal's structure and ground state.", "The gap in r²SCAN is typically 20 to 30% too narrow, by our tests."], "caution": "Some of these results are doubtful; see the notes after them.", "values": {"largest_longitudinal_e_C_per_m2": 0.23, "largest_longitudinal_d_pC_per_N": 1.7, "largest_shear_d_pC_per_N": 3.0, "size_of_hydrostatic_d_pC_per_N": 0.0, "largest_longitudinal_g_mV_m_per_N": 15.5, "largest_thickness_coupling_k2_percent": 0.3, "largest_shear_thickness_coupling_k2_percent": 0.5, "largest_clamped_film_e31f_C_per_m2": 0.2, "largest_harvesting_figure_GPa": 0.4, "e_C_per_m2": {"e15": -0.2, "e31": -0.19}, "d_pC_per_N": {"d15": -3.0, "d31": -1.4}, "elastic_constants_GPa": {"C11": 159, "C12": 25.7, "C13": 55.2, "C33": 130, "C44": 66.1, "C66": 37.1}}, "structure": {"cell": {"a": 3.929, "c": 5.559}, "sites": [["Ga", "2g", 0, 0.5, 0.2585], ["As", "1a", 0, 0, 0], ["P", "1c", 0.5, 0.5, 0.5]], "relaxed_in": "r²SCAN", "starting_structure": "an ordered model of a disordered alloy, made by putting other elements into a structure from the Materials Project or the Crystallography Open Database and relaxing it with the learned potential PET-OMat"}, "ground_state": {"method": "r²SCAN", "program": "dft", "energy_above_hull_meV_per_atom": 8, "magnetic_order": "none"}, "notes_on_the_results": {"notes": ["The longitudinal e is largest in size along (x, y, z) = (0.82, 0.00, 0.58), at −0.23 C/m². Of that, −0.90 comes from the electrons with the atoms held, and +0.67 from the atoms' shifts.", "A plate's most nearly longitudinal thickness vibration has a coupling k² of up to 0.3%, with the plate's normal along (x, y, z) = (0.82, 0.00, 0.58). Along it, the static permittivity with the cell held is 12.3, and the stiffness against stretching is 168 GPa. A shear thickness vibration's k² is up to 0.5%, with the normal along a. Its motion is along (x, y, z) = (0.00, 0.00, 1.00), with an e of 0.20 C/m² in size and a stiffness at zero field of 66.1 GPa. The static permittivity along that normal is 12.3.", "In a film that its substrate holds in the plane, the transverse coefficient e₃₁,f, which is the charge on its faces for a stretch in the plane, is up to 0.20 C/m² in size, with the film's normal along the lattice's [110]. With that normal, e₃₁,f is −0.20 C/m² for a stretch along (x, y, z) = (0.50, −0.50, 0.71), against +0.20 for one across that. Of the −0.20, −0.78 comes from the electrons with the atoms held, and +0.58 from the atoms' shifts, to which the vibration at 347 cm⁻¹ (75% P and 25% Ga, by kinetic energy) gives +0.33. The harvesting figure e₃₁,f²/ε is up to 0.4 GPa, with the normal along the lattice's [110], where the film's relative permittivity is 12.3.", "In size, the largest longitudinal d is 1.7 pC/N, along (x, y, z) = (0.82, 0.00, 0.58). The largest voltage coefficient g of a plate with electrodes on its faces, which is d over the free crystal's permittivity, both along its normal, is 15.5 mV m/N, along (x, y, z) = (0.82, 0.00, 0.58). The largest shear coefficient of any cut is 3.0 pC/N in size, with the field along a, and the shear in a plane that contains the field. The crystal isn't polar, so an equal pressure on all sides gives no polarisation.", "The electrons' and the atoms' parts largely cancel, so e and the figures that follow from it are rough."]}, "run_times": {"this_property": ["r²SCAN DFPT Γ-point phonons, permittivity and Born charges with their ground state (4 atoms, 245 k-points, 1,183-point k-mesh for the density and further k-points of its own for the field's response): 41 s on 4 vCPUs (AMD EPYC).", "r²SCAN single point with Berry-phase polarisation, 5 runs (4 atoms, 486 k-points): 11 to 25 s each on 4 vCPUs (AMD EPYC), summing to 87 s.", "Together these used 8.5 vCPU-minutes."]}}